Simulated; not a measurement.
{"formula": "Ba3Al3P5", "space_group": "R-3c", "property": "Seebeck coefficient against doping and temperature", "of": {"carriers": "holes"}, "method": {"name": "Boltzmann equation at a constant relaxation time, on r²SCAN's bands with spin–orbit coupling and without rVV10", "program": "The DFT code and BoltzTraP2 26.3.1", "known_error": "In our only tests with gaps over 1 eV in r²SCAN, on three oxides and TiCoSb, whose gaps reach 2.2 eV, it fell short of all 14 measured coefficients, typically by a third."}, "notes": ["BoltzTraP2 interpolated the bands from 57 k-points that symmetry leaves distinct, and misses further points near the edges by about 4 meV.", "Each mass is that of one parabolic band with as many holes and the same conductivity or Seebeck coefficient.", "The values without an axis are for grains of all orientations side by side.", "While one sign of carrier conducts, the coefficient depends on how the relaxation time changes with energy, and not on its length. The second set of values has scattering in proportion to the density of states, which in doped crystals missed measurements by more, nearly always falling short, and sometimes had the wrong sign.", "The highest power factor is sought among the dopings of 10¹⁷ to 10²¹ per cm³ that give the coefficient the carriers' own sign, and leave the Fermi level within 0.5 eV of the gap.", "Doping only moves the Fermi level in the static crystal's bands, which is crude at 10²¹ per cm³. Phonon drag and polarons are left out, and whether the crystal can be so doped or so heated isn't calculated.", "The remaining notes are on the crystal's structure and ground state.", "The gap in r²SCAN+rVV10 is typically 20 to 30% too narrow, by our tests."], "caution": "Some of these results are doubtful; see the notes after them.", "structure": {"cell": {"a": 14.593, "c": 29.032}, "sites": [["Ba", "6a", 0, 0, 0.25], ["Ba", "12c", 0, 0, 0.1006], ["Ba", "36f", 0.0231, 0.473, 0.3262], ["Al", "18e", 0.2704, 0, 0.25], ["Al", "36f", 0.0311, 0.4763, 0.0485], ["P", "18e", 0.6347, 0, 0.25], ["P", "36f", 0.0416, 0.2269, 0.9303], ["P", "36f", 0.0634, 0.2018, 0.3116]], "relaxed_in": "r²SCAN+rVV10", "starting_structure": "a measured one from the Crystallography Open Database"}, "values": {"net_doping_per_cm3": [1e+18, 1e+19, 1e+20, 1e+21], "seebeck_coefficient_microvolt_per_K": {"300 K": [610, 412, 216, 34], "600 K": [662, 463, 264, 59], "900 K": [690, 491, 292, 92]}, "seebeck_coefficient_with_scattering_by_density_of_states_microvolt_per_K": {"300 K": [564, 367, 182, 48], "600 K": [651, 453, 257, 68], "900 K": [683, 485, 287, 85]}, "seebeck_coefficient_by_axis_microvolt_per_K": {"a": {"300 K": [616, 418, 222, 40], "600 K": [667, 468, 270, 63], "900 K": [693, 494, 295, 92]}, "c": {"300 K": [590, 392, 197, 9], "600 K": [642, 444, 245, 41], "900 K": [677, 478, 280, 90]}}, "conductivity_over_relaxation_time_1e18_per_ohm_m_s": {"300 K": [0.015, 0.15, 1.4, 8.2], "600 K": [0.01, 0.1, 0.98, 6.6], "900 K": [0.0078, 0.077, 0.75, 5.4]}, "conductivity_over_relaxation_time_by_axis_1e18_per_ohm_m_s": {"a": {"300 K": [0.017, 0.17, 1.6, 10], "600 K": [0.012, 0.12, 1.2, 8.2], "900 K": [0.0094, 0.093, 0.91, 6.8]}, "c": {"300 K": [0.011, 0.11, 1.0, 4.3], "600 K": [0.0064, 0.064, 0.6, 3.3], "900 K": [0.0045, 0.045, 0.43, 2.8]}}, "undoped_seebeck_coefficient_microvolt_per_K": {"900 K": 126}, "undoped_seebeck_coefficient_with_scattering_by_density_of_states_microvolt_per_K": {"900 K": 245}, "undoped_seebeck_coefficient_by_axis_microvolt_per_K": {"a": {"900 K": 345}, "c": {"900 K": -356}}, "undoped_conductivity_over_relaxation_time_1e18_per_ohm_m_s": {"900 K": 0.00013}, "undoped_conductivity_over_relaxation_time_by_axis_1e18_per_ohm_m_s": {"a": {"900 K": 0.00013}, "c": {"900 K": 0.00012}}, "undoped_carriers_of_each_sign_per_cm3": {"900 K": 9200000000000000.0}, "fermi_level_below_the_valence_band_top_eV": {"300 K": [-0.13, -0.07, -0.01, 0.1], "600 K": [-0.31, -0.19, -0.07, 0.1], "900 K": [-0.51, -0.33, -0.14, 0.08]}, "conductivity_mass_in_electron_masses": {"300 K": [1.8, 1.8, 2.0, 3.4], "600 K": [2.8, 2.8, 2.9, 4.3], "900 K": [3.6, 3.6, 3.8, 5.2]}, "seebeck_mass_in_electron_masses": {"300 K": [2.5, 2.5, 2.4, 1.1], "600 K": [1.8, 1.8, 1.8, 1.0], "900 K": [1.5, 1.5, 1.5, 1.1]}, "highest_power_factor_over_relaxation_time_1e10_W_per_m_K2_s": {"300 K": 6.8, "600 K": 7.8, "900 K": 8.1}, "doping_at_that_power_factor_per_cm3": {"300 K": 1e+20, "600 K": 2e+20, "900 K": 3e+20}, "seebeck_coefficient_at_that_power_factor_microvolt_per_K": {"300 K": 185, "600 K": 194, "900 K": 195}, "gap_of_these_bands_eV": 1.75}, "ground_state": {"method": "r²SCAN+rVV10", "program": "dft", "energy_above_hull_meV_per_atom": 0, "magnetic_order": "none"}, "notes_on_the_results": {"notes": ["The bands have a gap of 1.75 eV, against a gap of 1.75 eV without spin–orbit coupling.", "Within 0.3 eV of their top, the valence bands have maxima at the zone-boundary point k = (0, 0.5, 1) (3 valleys) and at Γ (one valley, shared by 2 bands, 0.27 eV lower). Here k is in the reciprocal axes of the conventional cell. Valleys with a barrier of under 15 meV between them count as one.", "The undoped values hang on the gap, and the coefficient above all on the assumption that electrons and holes have the same relaxation time. At 900 K they hold only for a perfect crystal, since a real one's defects can outnumber so few carriers. At 900 K the coefficient can be tens of μV/K off, since the sums count no state over 18 kT from the Fermi level. At 300 and 600 K the gap is too wide for the sums to give them."]}, "run_times": {"this_property": ["r²SCAN single point, 2 runs (66 atoms): 12 s (9 k-points) and 22 s (3×3×3 k-mesh) on 16 vCPUs (AMD EPYC).", "r²SCAN single point with band energies, 2 runs (66 atoms, 9 k-points): 44 s (bands at 25 k-points) and 55 s (bands at 32 k-points) on 16 vCPUs (AMD EPYC).", "r²SCAN+SOC single point with band energies, 3 runs (66 atoms, 9 k-points): from 99 s (bands at 6 k-points) to 12 min (bands at 49 k-points) on 16 vCPUs (Intel Xeon), summing to 19 min.", "BoltzTraP2, band interpolation and Boltzmann transport (66 atoms, 50 bands, 57 irreducible k-points): 3 s on 4 vCPUs (AMD EPYC).", "BoltzTraP2, band interpolation and search for valleys (66 atoms, 50 bands, 57 irreducible k-points): 2 s on 4 vCPUs (AMD EPYC).", "Together these used 5.6 vCPU-hours."]}}